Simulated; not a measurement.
{"formula": "VAu2", "space_group": "Immm", "property": "phonon-limited electrical resistivity", "method": {"name": "Harmonic phonons and their coupling to each spin's electrons by linear response in PBEsol, without spin–orbit coupling, and then the Boltzmann equation with the spins held in the ground state's order, whose result our own script scales to the converged plasma energies", "program": "dft", "known_error": "It leaves out magnons and disorder of the spins, and in our tests it gave 0.24 to 0.79 times the measured resistivities of seven magnets that are ordered at 300 K, and Fe's current a polarisation of 21%, against 77% measured in a film (arXiv:2412.20531)."}, "notes": ["The mesh of phonons stands for a supercell 11 Å wide.", "The resistivity that is given without an axis is the inverse of the conductivity's mean over directions, any mean free path is a mean too, and each plasma energy a root mean square.", "Magnons and disorder of the spins are left out. They add to the resistivity and mix the two spins' currents, the more so the nearer the ordering temperature is, which isn't calculated here. Spin–orbit coupling, which mixes the spins, is left out too, and may matter with Au.", "A magnet's phonons are interpolated plainly, with no correction from the mesh for the Fermi surface, which can put λ a fifth or more off.", "These numbers are for spins that are held in order, which can itself make directions differ. If the real crystal orders only below 300 K, or not at all, then at 300 K its current isn't polarised, and any disordered moments may scatter more than the phonons do.", "It's in PBEsol since we don't run r²SCAN's linear response on magnets.", "The remaining notes are on the crystal's structure and ground state.", "A measured crystal that otherwise matches it is reported with a distortion to a lower symmetry, which the calculated one lacks.", "r²SCAN can give a metal moments that are too large, or that the real one lacks, and can choose the wrong order.", "r²SCAN's large moments on V made several metals' volumes over 5% too large in our tests."], "caution": "Some of these results are doubtful; see the notes after them.", "values": {"resistivity_300K_microohm_cm": 40, "principal_resistivity_300K_microohm_cm": [32, 40, 51], "current_weighted_mean_free_path_300K_nm": 6.0, "size_of_the_currents_spin_polarisation_percent": 0, "carriers_by_spin": {"each": {"plasma_energy_eV": 1.7, "states_at_fermi_level_per_eV_per_atom": 0.43, "electron_phonon_coupling_lambda": 0.18, "transport_electron_phonon_coupling": 0.21}}}, "structure": {"cell": {"a": 3.276, "b": 3.567, "c": 8.57}, "sites": [["V", "2a", 0, 0, 0], ["Au", "4i", 0, 0, 0.3368]], "relaxed_in": "r²SCAN", "starting_structure": "a measured one from the Crystallography Open Database"}, "ground_state": {"method": "r²SCAN", "program": "dft", "energy_above_hull_meV_per_atom": 0, "magnetic_order": "antiferromagnetic"}, "notes_on_the_results": {"notes": ["The values aren't for the structure given, but for the one to which it relaxes again in PBEsol, where its volume is 5.1% smaller and its cell's proportions change by 17%. The moments within its atoms' spheres are 24% below the ground state's.", "The two spins conduct alike along every direction, so the current isn't polarised.", "Any mean free path isn't scaled to the converged plasma energies, and its convergence wasn't checked. With an eighth of the points on the mesh for the Fermi surface, the resistivity differs by up to 8%. For any spin that carries much of the current, the full mesh's density of states is within 3% of the converged one. The phonons' own mesh wasn't refined. At q = (0, 0, 1), q = (0, 0.25, 0.25), q = (0.25, 0, −0.25) and q = (0.25, −0.25, 0.5) in the reciprocal axes of the cell that is given, where a distortion would double the magnetic cell, the phonons are merely interpolated, so an instability there could be missed.", "In PBEsol the crystal relaxed again to an a axis 9% shorter than the ground state's. So a difference from a value for the structure given may be partly the structure's.", "The remaining notes are on the crystal's structure and ground state.", "The crystal's relaxation began in space group Cmcm with 6 atoms in the primitive cell, and ended within 0.03 Å of the higher symmetry of space group Immm.", "Learned potentials relaxed some other structures of this formula and put them higher, and DFT didn't calculate them, so one may still be lower."]}, "run_times": {"this_property": ["PBEsol single point (12 atoms, 48 k-points, spin-polarised): 16 s on 4 vCPUs (Intel Xeon).", "PBEsol single point (12 atoms, 486 k-points, spin-polarised): 18 s on 16 vCPUs (AMD EPYC).", "PBEsol relaxation, 2 runs (12 atoms, 240 k-points, spin-polarised): 27 s (4 steps) and 45 s (7 steps) on 16 vCPUs (Intel Xeon).", "PBEsol DFPT electron–phonon coupling with its ground state and Boltzmann resistivity (12 atoms, 216 k-points, 8-point q-mesh, 4,096-point fine k- and q-mesh, spin-polarised): 4.3 h on 60 vCPUs (Intel Xeon).", "Together these used 259 vCPU-hours."]}}